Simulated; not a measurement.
{"formula": "URuGa", "space_group": "P-62m", "property": "plasma frequency and Fermi velocity", "method": {"name": "r²SCAN", "program": "The DFT code and BoltzTraP2 26.3.1", "known_error": "In our tests on 28 metals, its plasma frequencies missed the measured ones by 13% in the median and were mostly too high, most of all in the magnets Fe and FeSn, at 1.7 and 2.6 times the measured."}, "notes": ["BoltzTraP2 interpolated the bands from 288 irreducible k-points. The sums over the Fermi surface are at 300 K, without spin–orbit coupling. The plasma frequency is Drude's, unscreened. All electrons are taken to have one mean free path λ, which isn't calculated. Correlations that make electrons heavier are left out.", "In reality an actinide's 5f bands are much changed by spin–orbit coupling and by correlation, which are left out, so these figures are only a rough guide wherever those bands reach the Fermi level.", "These are the figures of the magnetic order that is given, and can change much with that order.", "The remaining notes are on the crystal's structure and ground state.", "A partly filled 5f shell has several states in r²SCAN, and a calculation can end in one that is up to 0.1 eV per atom above the lowest, with another gap and another ranking of the magnetic orders. In our tests, r²SCAN's volumes for metals with moments on uranium ran from 4% too small to 7% too large.", "DFT can miss strong correlation in the 5f bands of uranium, so the real states at the Fermi level may be quite different.", "r²SCAN can give a metal moments that are too large, or that the real one lacks, and can choose the wrong order."], "caution": "The crystal's structure or ground state is in some doubt; see the notes after the results.", "values": {"plasma_frequency_eV": 2.47, "rms_fermi_velocity_1e5_m_per_s": 2.16, "resistivity_times_mean_free_path_1e-16_ohm_m2": 20.2, "lowest_plasma_frequency_eV": 2.43, "highest_plasma_frequency_eV": 2.55, "resistivity_times_mean_free_path_along_best_axis_1e-16_ohm_m2": 16.3, "resistivity_times_mean_free_path_along_worst_axis_1e-16_ohm_m2": 22.9, "spin_polarisation_of_current_percent": -59}, "structure": {"cell": {"a": 6.858, "c": 4.047}, "sites": [["U", "3f", 0.4249, 0, 0], ["Ru", "1a", 0, 0, 0], ["Ru", "2d", "1/3", "2/3", 0.5], ["Ga", "3g", 0.7648, 0, 0.5]], "relaxed_in": "r²SCAN", "starting_structure": "a calculated one from the Materials Project"}, "ground_state": {"method": "r²SCAN", "program": "dft", "energy_above_hull_meV_per_atom": 0, "magnetic_order": "ferromagnetic"}, "notes_on_the_results": {"notes": ["The plasma frequency is 2.43 eV in the ab plane and 2.55 along c, with a root mean square of 2.47.", "The resistivity times λ is 22.9 × 10⁻¹⁶ Ω m² in the ab plane and 16.3 along c, with a harmonic mean of 20.2.", "The mean plasma frequency is 1.12 eV for the majority spin and 2.20 eV for the minority spin, which add in squares. In these sums the two spins have 0.47 and 0.45 states per eV and atom, with root-mean-square velocities of 1.37 and 2.75 × 10⁵ m/s. With one relaxation time, the current's spin polarisation is 59%, in favour of the minority spin.", "The remaining notes are on the crystal's structure and ground state.", "The ground state's moments on uranium are the spins alone, without the orbital moments that spin–orbit coupling brings. The real moments on uranium, and their order, may be quite different, and in many such metals they vanish."]}, "run_times": {"this_property": ["r²SCAN single point with band energies, 5 runs (9 atoms, 588 k-points, spin-polarised): from 53 s (bands at 56 k-points) to 1.7 min (bands at 320 k-points) on 16 vCPUs (AMD EPYC), summing to 6.7 min.", "BoltzTraP2, band interpolation and Boltzmann transport, 3 runs (9 atoms, 18 bands): from 8 s (56 irreducible k-points) to 10 s (288 irreducible k-points) on 4 vCPUs (AMD EPYC), summing to 27 s.", "Together these used 1.8 vCPU-hours."]}}